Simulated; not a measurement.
{"property": "capture of carriers at a defect's level", "host": "silicon", "formula": "Si", "space_group": "Fd-3m", "defect": "Zn on a site of Si next to an interstitial F", "symbol": "Zn_Si–F_i", "level": "(0/-1)", "series": ["Capture at the levels of Zn_Si–F_i in silicon", "Capture at the (0/-1) level of Zn_Si in silicon, alone and with a neighbouring defect", "Capture at the (0/-1) level of F_i in silicon, alone and with a neighbouring defect"], "method": "Every value is calculated by DFT, and not measured, in our plane-wave PAW DFT code. Each is under its method's name: the screened hybrid HSE06; DD-r²SCAN, which is r²SCAN with a share of 1/ε∞ = 0.089 of unscreened exact exchange; the middle-range hybrid HISS; or plain r²SCAN, whose gap is too narrow. The cell has 216 sites, on r²SCAN's lattice, with a shifted 2×2×2 k-mesh and smooth cutoffs centred on 510 eV (HSE06 and HISS) and 570 eV (DD-r²SCAN and r²SCAN). Each charge's start came from a search of many sites, shapes and spins in r²SCAN and HSE06, on an earlier build. HSE06 relaxed those starts. To find two states that a downhill path joins, one charge's structure is then given the other charge and relaxed. Each method relaxed both states at those spins, and followed each along the line through the minima, with closed shells kept unpolarised. Lower electronic states were searched for at both minima's structures, and not at the other points. The points take a looser SCF tolerance than the default, which moved a test's energy by under 0.2 meV. Where the carrier leaves its orbital on the defect, the difference of the two curves is extended as a straight line. Levels have Kumagai and Oba's correction (Phys. Rev. B 89, 195205), and count from that method's own band edges. Cross-sections follow Alkauskas, Yan and Van de Walle (Phys. Rev. B 90, 075202), on each method's anharmonic curves. All take HSE06's electron–phonon coupling with the bands within 26 meV of the edge, uncorrected for the cell's charge, and a point charge's Sommerfeld factor at HSE06's harmonic mean mass. That analysis is by our own code. There is no spin–orbit coupling, dispersion term, vibrational entropy or narrowing of the gap by vibrations.", "lab_check": {"result": "This kind missed most of the marks that were set before it was compared with measurements. Only its levels passed. The figures are HSE06's, mostly for Si, Ge and GaN, and no gate oxide or silicon nitride was checked.", "levels": "Passed in HSE06 and DD-r²SCAN, and missed in the other two. 55 of 57 were found, and missed by 0.13 eV on average (10% of the gap), and by up to 0.67. DD-r²SCAN's missed by 0.13, HISS's by 0.18 and r²SCAN's by 0.28. Differences within a host missed by 0.14 eV, which is 90% of their mean size, though those over 0.2 eV had the right sign in 93% of pairs. The only three in oxides (Ga₂O₃ and ZnO) were all about 0.4 eV too shallow (34 to 71% of their depth). HSE06's gaps of GaN and AlN are 8% too narrow, and the other hybrids' 5 to 16% too wide. Oxides' gaps may be further off.", "relaxation_energies": "Missed. 20 were too large by 0.17 eV on average (53% of the measured mean), as an offset and not a factor, and the other hybrids' were larger still. In GaN about 0.07 eV of that comes from how the measured ones are defined. Changes within a host were good to 28%, and those over 0.1 eV had the right sign in 96% of pairs. Ten phonon energies were 37% too low, largely as they leave out the ions beyond the cell.", "light": "Missed. All 16 energies were too low, by 0.45 eV on average (17%; DD-r²SCAN's missed by 12% and HISS's by 11%) and by up to 1.3 in ZnO, though changes over 0.2 eV within a host all had the right sign. Ten widths in GaN were within 11% on average, but their order was unreliable.", "cross_sections": "Missed badly. 30 of 44 got a value. The 16 that release under three times their relaxation energy were off by a median factor of 10, and by up to 10⁵. The other 14 were off by a median factor of about 6,000, and by up to 10¹⁰ or more, nearly all too low, as were all 7 at attractive centres.", "barriers": "Missed. The cross-sections' own had a value for only 11, which missed by 0.02 eV on average, or as much as their size. Of the 16 classical barriers on the curves, 8 were under 0.1 eV, and the rest were 0.12 to 2.3 eV. So a high barrier or a small cross-section here doesn't show that the real capture is slow."}, "known_error": "A random sample, of 69 levels of 25 defects, was repeated in HSE06 in a cell about twice as large, at one k-point. In gaps over 2 eV the levels moved by 0.3% of the gap on average, the relaxation energies by 1.5% of their mean and the barriers by 5% of theirs. In narrower gaps those were 1.3%, 7% and 27%, the last mostly in a few cases. Cross-sections typically moved under twofold, but at worst by over 10⁵ (in Ge). By the later, fuller set of those repeats, about one in nine distances between the minima, and one in seven Huang–Rhys factors, moved by 10% or more. Searching 26 crossings in all coordinates changed their barriers by about 20% of their mean, and lowered 5 by over 0.1 eV. In a small cell, VASP's HSE06 repeated 172 sums of the two relaxation energies to 0.3% of their mean in the wider gaps, and to 0.5% in the narrower. In one more it ended in another electronic state, and was 55% higher. A barrier that rests on an extended curve is rough. Searching 61 defects again, with three times the random moves, found a lower state at 7 of their 183 stable charges (4%).", "definitions": "Q is the mass-weighted distance along the straight line from the higher charge's minimum (x = 0) to the lower's (x = 1). A charge's relaxation energy is its energy at the other's structure above its own minimum. Its phonon energy is from the cell's curvature along Q about that minimum, and its Huang–Rhys factor counts the phonons in its relaxation. A barrier on the curves is the least classical energy at which the two states meet, with the carrier at its band's edge. Tunnelling or a crossing off the line can make a real activation energy far lower, and a repulsive centre's field adds to it. Marcus's is (released − λ)²/4λ, for the mean relaxation energy λ, where the two are within twofold. A capture is inverted if it releases more than the final charge's relaxation energy. Light's energies are vertical ones, between the level and that band's edge. They're given where they lie in the gap and both charges keep the carrier on the defect, and don't show that it glows. A width is at half height, for a Gaussian. It takes one vibration along the line for all those in the cell, and so is narrower than they would give wherever soft and stiff ones both take part. A cross-section is for direct capture by many phonons alone, into one final structure, and is the coefficient over √(3kT/m), with the density-of-states mass. It leaves out capture through excited or hydrogen-like states, other vibrations, Auger capture and light, so a real one can be far larger. The carrier is taken to be in its band, though many oxides trap holes by themselves. A host's atom between the sites, with an empty site beside it, has sometimes just swung aside by about 1 Å, with its bonds whole. A small v is a vacancy.", "band_gap_eV": {"HSE06": 1.14, "DD-r²SCAN": 1.15, "HISS": 1.42, "r²SCAN": 0.77}, "level_above_valence_band_eV": {"HSE06": 0.45, "DD-r²SCAN": 0.43, "HISS": 0.61, "r²SCAN": 0.25}, "distance_between_the_minima_u½Å": {"HSE06": 1.73, "DD-r²SCAN": 1.61, "HISS": 2.03, "r²SCAN": 1.38}, "longest_move_of_an_atom_Å": {"HSE06": 0.18, "DD-r²SCAN": 0.16, "HISS": 0.25, "r²SCAN": 0.12}, "states": [{"charge": 0, "net_spin_μB": 1, "structure_in_HSE06": "One Zn lies 0.79 Å from a 4-fold site of Si, with 1 F at 2.07 Å and 3 Si at 2.32 to 2.52 Å. One F lies between the sites, with 1 Si at 1.64 Å and 1 Zn at 2.07 Å. Those two atoms are 2.07 Å apart.", "relaxation_energy_eV": {"HSE06": 0.16, "DD-r²SCAN": 0.14, "HISS": 0.21, "r²SCAN": 0.07}, "phonon_energy_meV": {"HSE06": 21, "DD-r²SCAN": 21, "HISS": 20, "r²SCAN": 21}, "Huang_Rhys_factor": {"HSE06": 7.5, "DD-r²SCAN": 6.7, "HISS": 10.0, "r²SCAN": 3.1}}, {"charge": -1, "net_spin_μB": 0, "structure_in_HSE06": "One Zn lies 0.79 Å from a 4-fold site of Si, with 1 F at 2.07 Å and 3 Si at 2.32 to 2.34 Å. One F lies between the sites, with 1 Si at 1.62 Å and 1 Zn at 2.07 Å. Those two atoms are 2.07 Å apart.", "relaxation_energy_eV": {"HSE06": 0.2, "DD-r²SCAN": 0.18, "HISS": 0.26, "r²SCAN": 0.13}, "phonon_energy_meV": {"HSE06": 25, "DD-r²SCAN": 25, "HISS": 25, "r²SCAN": 25}, "Huang_Rhys_factor": {"HSE06": 7.9, "DD-r²SCAN": 7.1, "HISS": 11.0, "r²SCAN": 5.3}}], "electron_capture": {"reaction": "Zn_Si–F_i(0) + e⁻ → Zn_Si–F_i(-1)", "centre": "neutral", "energy_released_eV": {"HSE06": 0.7, "DD-r²SCAN": 0.72, "HISS": 0.81, "r²SCAN": 0.52}, "barrier_rests_on_an_extended_curve_in": "HSE06, DD-r²SCAN, HISS and r²SCAN", "barrier_on_the_curves_eV": {"HSE06": 0.32, "DD-r²SCAN": 0.37, "HISS": 0.31, "r²SCAN": 0.24}, "Marcus's_barrier_eV": {"HSE06": 0.38, "DD-r²SCAN": 0.49, "HISS": 0.36}, "emitted_light_eV": {"HSE06": 0.5, "DD-r²SCAN": 0.54, "HISS": 0.55, "r²SCAN": 0.39}, "its_width_at_0_K_eV": {"HSE06": 0.16, "DD-r²SCAN": 0.16, "HISS": 0.18, "r²SCAN": 0.14}, "absorbed_light_that_frees_the_carrier_eV": {"HSE06": 0.85, "DD-r²SCAN": 0.86, "HISS": 1.02, "r²SCAN": 0.59}, "doubts_on_the_cross_section": "In HSE06 the capture releases over three times its relaxation energy, where one vibration gives far too little, and other routes usually take over.", "direct_multiphonon_cross_section_at_300_K_cm²": {"HSE06": 5.9e-19, "DD-r²SCAN": 1.4e-19, "HISS": 6.4e-19, "r²SCAN": 5.1e-18}, "its_range_among_the_hybrids_in_decades": 0.7, "in_HSE06": {"coupling_eV_per_u½Å": 0.01, "coupling_taken_at": "Zn_Si–F_i(-1)", "Sommerfeld_factor_at_300_K": 1.0, "coefficient_at_300_K_cm³_per_s": 1.2e-11, "cross_section_cm²": {"150 K": 9.8e-21, "450 K": 5.9e-18}, "its_activation_energy_near_300_K_eV": 0.16}}, "hole_capture": {"reaction": "Zn_Si–F_i(-1) + h⁺ → Zn_Si–F_i(0)", "centre": "attractive", "energy_released_eV": {"HSE06": 0.45, "DD-r²SCAN": 0.43, "HISS": 0.61, "r²SCAN": 0.25}, "barrier_rests_on_an_extended_curve_in": "HSE06, DD-r²SCAN, HISS and r²SCAN", "barrier_on_the_curves_eV": {"HSE06": 0.21, "DD-r²SCAN": 0.28, "HISS": 0.34, "r²SCAN": "0.2 to 0.4, by where the extension begins"}, "Marcus's_barrier_eV": {"HSE06": 0.1, "DD-r²SCAN": 0.11, "HISS": 0.15}, "emitted_light_eV": {"HSE06": 0.29, "DD-r²SCAN": 0.29, "HISS": 0.4, "r²SCAN": 0.18}, "its_width_at_0_K_eV": {"HSE06": 0.12, "DD-r²SCAN": 0.11, "HISS": 0.14, "r²SCAN": 0.06}, "absorbed_light_that_frees_the_carrier_eV": {"HSE06": 0.64, "DD-r²SCAN": 0.61, "HISS": 0.87, "r²SCAN": 0.38}, "doubts_on_the_cross_section": "An attractive centre often captures much faster through its hydrogen-like states.", "direct_multiphonon_cross_section_at_300_K_cm²": {"HSE06": 2.5e-15, "DD-r²SCAN": 7.7e-16, "HISS": 1.6e-16}, "its_range_among_the_hybrids_in_decades": 1.2, "in_HSE06": {"coupling_eV_per_u½Å": 0.032, "coupling_taken_at": "Zn_Si–F_i(0)", "Sommerfeld_factor_at_300_K": 6.9, "coefficient_at_300_K_cm³_per_s": 3.9e-08, "cross_section_cm²": {"150 K": 7.6e-16, "450 K": 5.7e-15}, "its_activation_energy_near_300_K_eV": 0.05}}, "agreement_between_methods": {"the_level_lies": {"in the gap's lower half": "HSE06, DD-r²SCAN, HISS and r²SCAN"}, "the_lower_barrier_on_the_curves_is": {"the hole's": "HSE06 and DD-r²SCAN", "neither, within 0.05 eV or both too high": "HISS"}, "the_electron's_capture_is": {"inverted": "HSE06, DD-r²SCAN, HISS and r²SCAN"}, "the_hole's_capture_is": {"inverted": "HSE06, DD-r²SCAN, HISS and r²SCAN"}, "range_of_λ_among_the_hybrids_as_percent_of_its_mean": 38}, "atoms_in_HSE06": {"orbital_that_takes_the_carrier": "By Löwdin's projections at x = 0.5 and one k-point, which can make like atoms differ, it has 38% on Si4 (mostly p) and 8% on Si2 (mostly p), and 11% on the half of the atoms that is furthest from the defect.", "bonds_and_near_distances_that_change_most_Å_from_0_to_-1": ["Si4–Zn1 2.521 → 2.341", "Si11–Si7 2.357 → 2.324", "Si1–F1 1.641 → 1.620", "Si9–Si3 2.348 → 2.328", "Si12–Si8 2.366 → 2.348", "Si10–Si2 2.348 → 2.329"], "columns": "atom | place at x = 0, in Å from the defect's middle | move to x = 1, in Å | moments at x = 0 and 1, in μB", "nearest_atoms": ["F1 | 0.81 0.46 0.46 | -0.12 0.06 0.13 | 0.02 0.00", "Zn1 | -0.81 -0.46 -0.46 | 0.07 -0.04 -0.05 | 0.14 0.00", "Si1 | 1.41 1.54 1.54 | 0.00 0.04 0.05 | 0.00 0.00", "Si2 | -1.71 -1.57 1.37 | -0.02 0.07 -0.03 | 0.04 0.00", "Si3 | -1.71 1.37 -1.57 | -0.01 -0.02 0.07 | 0.04 0.00", "Si4 | 1.15 -1.57 -1.57 | -0.07 0.04 0.04 | 0.31 0.00", "Si5 | 2.57 -0.03 2.81 | 0.01 0.00 0.00 | 0.00 0.00", "Si6 | 2.56 2.81 -0.03 | -0.01 -0.01 0.00 | 0.00 0.00", "Si7 | -0.33 -2.83 -2.83 | 0.07 -0.03 -0.03 | 0.05 0.00", "Si8 | 2.44 -0.03 -2.77 | -0.01 -0.05 0.00 | 0.03 0.00", "Si9 | -3.00 2.66 -0.08 | -0.02 0.02 0.01 | 0.02 0.00", "Si10 | -3.00 -0.08 2.66 | -0.02 0.01 0.01 | 0.02 0.00", "Si11 | 1.08 -4.17 -4.17 | 0.00 -0.03 -0.03 | 0.04 0.00", "Si12 | 3.81 -1.40 -4.13 | 0.01 0.00 -0.01 | 0.03 0.00"]}, "curves_in_HSE06": {"columns": "x | Q in u½Å | the cell's energy in eV above its own minimum, of Zn_Si–F_i(0) | of Zn_Si–F_i(-1). Brackets mark a point that the curve leaves out, as one charge's electrons are changing their state there or before it, and a dash one that wasn't obtained.", "points": ["-4.20 | -7.25 | 2.584 | –", "-3.03 | -5.22 | 1.383 | (2.315)", "-1.97 | -3.40 | 0.598 | (1.412)", "-0.95 | -1.64 | 0.139 | 0.674", "0.00 | 0.00 | 0.000 | 0.195", "0.25 | 0.43 | 0.010 | 0.113", "0.50 | 0.86 | 0.039 | 0.052", "0.75 | 1.29 | 0.088 | 0.013", "1.00 | 1.73 | 0.157 | 0.000", "1.82 | 3.14 | (0.323) | 0.164", "2.53 | 4.36 | – | 0.644", "3.17 | 5.47 | – | 1.447", "3.77 | 6.51 | – | 2.654"]}, "host_crystal": {"primitive_cell_Å": ["0.0000 2.7221 -2.7221", "-2.7221 -2.7221 0.0000", "0.0000 2.7221 2.7221"], "supercell_matrix": [[-3, -6, -3], [-3, 0, 3], [-3, 0, -3]], "nearest_image_Å": 16.3, "means_over_directions_in_HSE06": {"optical_permittivity": 11.22, "static_permittivity": 11.2}, "masses_of_one_band_and_valley_in_HSE06": {"electron": {"density_of_states": 0.32, "harmonic_mean": 0.26}, "hole": {"density_of_states": 0.57, "harmonic_mean": 0.22}}}, "run_times": ["HSE06 relaxation and search for lower electronic states in our DFT code, 3 runs (217 atoms): 44 to 68 s each on one H100.", "HSE06 in our DFT code: both charges' relaxations, the points of both curves, and the searches for lower electronic states (217 atoms): 545 s on one H100.", "HSE06 relaxation of the perfect supercell, and band edges in the primitive cell, in our DFT code (216 atoms): 22 s on one H200.", "HSE06 electron–phonon couplings with the band edges in our DFT code (217 atoms): 632 s on one H100.", "DD-r²SCAN in our DFT code: both charges' relaxations, the points of both curves, and the searches for lower electronic states (217 atoms): 1,131 s on one H100.", "DD-r²SCAN relaxation of the perfect supercell, and band edges in the primitive cell, in our DFT code (216 atoms): 26 s on one H200.", "HISS in our DFT code: both charges' relaxations, the points of both curves, and the searches for lower electronic states (217 atoms): 545 s on one H100.", "HISS relaxation of the perfect supercell, and band edges in the primitive cell, in our DFT code (216 atoms): 36 s on one H200.", "r²SCAN in our DFT code: both charges' relaxations, the points of both curves, and the searches for lower electronic states (217 atoms): 4,252 s on 32 vCPUs (AMD EPYC 9755).", "r²SCAN relaxation of the perfect supercell, and band edges in the primitive cell, in our DFT code (216 atoms): 57 s on 32 vCPUs (AMD EPYC)."]}